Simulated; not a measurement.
{"material": "amorphous Sc₀.₆Ti₀.₄O₁.₇ on GaN", "family": "amorphous insulators on GaN and silicon carbide", "design": {"channel": "GaN", "host": "Sc", "guest": "Ti", "share": 0.4, "nitrogen": 0}, "what": "one cell of amorphous Sc₀.₆Ti₀.₄O₁.₇", "formula": "Sc24Ti16O68", "method": "Quenched from the melt with the learned potential PET-MAD, which also gave the vibrations, and relaxed with its cell in r²SCAN (our DFT code). The gap with vibrations is from one snapshot, so its difference from the gap at rest is noisy. A gap is at Γ. It passes over one filled level for every 20 anions, and up to as many empty ones that are spread over fewer than ten atoms. The optical permittivity is from r²SCAN in VASP.", "check_against_measurements": {"summary": "Barriers for holes were compared with 18 photoemission values from three groups, mostly of simple oxides on GaN. A change of insulator within one group's values was 0.63 eV off, against 1.03 eV for predicting no change, but among the metal oxides alone it was hardly better than predicting no change. Barriers for electrons failed the same check (1.6 eV off, no better than no change), and oxynitrides, the interface's own dipole and the other properties are unchecked.", "properties": {"barrier for holes": {"bar": "missed, with an error in a change of 0.63 eV, where 0.5 was allowed and predicting no change gives 1.03", "least_change_taken_as_resolved": "0.65 eV"}}, "failed": {"barrier for electrons": "an error in a change of 1.63 eV, against a bar of 0.50 and 1.60 for predicting no change"}}, "known_limit": "Against 12 measured cases on GaN and SiC, ten of this method's conduction edges were within about 0.8 eV, as often high as low. MgO's was about 3 eV too low, and that of an oxide of Al and Ti 1.5 eV too high. So a change in the barrier for electrons between insulators was no better than predicting none.", "caveats": ["By our own rule, a cell is partly crystallised if its cations' strongest Bragg peak is over half a perfect crystal's. Glassy ones have 0.15 to 0.4 of it, and some lie between.", "The hybrid's gaps of these glasses can miss those of real films by about 2 eV either way. Silica's is 9.9 eV against a measured 8.9 (Afanas'ev and Stesmans, 2000), and MgO's barriers on GaN are 2.3 eV for holes and 0.1 for electrons, against a measured 1.2 and 2.8 (Supardan and colleagues, 2019)."], "quench_ps": 14.1, "partly_crystallised": false, "density_g_cm3": 3.502, "optical_permittivity_zz": 4.155, "gap_ev": {"r2scan": 3.738, "hse06": 4.975, "dielectric_dependent_pbe0": 5.654, "dielectric_dependent_pbe0_with_vibrations": 5.38}, "cations": {"Sc": {"anions_around": 5.958, "median_bond_angstrom": 2.118}, "Ti": {"anions_around": 5.25, "median_bond_angstrom": 1.912}}, "largest_force_left_ev_angstrom": 0.042, "structure_from_learned_potential": {"lattice_angstrom": [[11.194, 0.0, 0.0], [0.0, 11.194, 0.0], [0.0, 0.0, 11.194]], "sites_fractional": [["Ti", 0.1267, 0.4836, 0.1127], ["O", 0.1036, 0.4226, 0.7248], ["O", 0.3774, 0.1799, 0.6146], ["Ti", 0.2595, 0.5096, 0.439], ["Sc", 0.192, 0.5153, 0.8689], ["Ti", 0.7055, 0.3283, 0.7633], ["O", 0.1449, 0.2311, 0.5527], ["Sc", 0.3617, 0.6403, 0.6794], ["Sc", 0.3905, 0.5634, 0.1563], ["O", 0.8763, 0.3945, 0.8379], ["Sc", 0.5484, 0.8163, 0.1576], ["O", 0.3339, 0.4754, 0.7661], ["O", 0.3807, 0.5785, 0.3476], ["Sc", 0.1032, 0.0722, 0.23], ["Sc", 0.921, 0.7101, 0.5822], ["Sc", 0.6598, 0.6688, 0.8653], ["Ti", 0.597, 0.8045, 0.603], ["O", 0.187, 0.3728, 0.9805], ["Sc", 0.8729, 0.2675, 0.1951], ["O", 0.5689, 0.5865, 0.2002], ["O", 0.9154, 0.7448, 0.3937], ["O", 0.9198, 0.5383, 0.5223], ["O", 0.4446, 0.1674, 0.1191], ["Ti", 0.5472, 0.9887, 0.3986], ["O", 0.036, 0.5478, 0.9599], ["O", 0.0083, 0.8618, 0.8194], ["Sc", 0.2509, 0.3196, 0.6732], ["O", 0.1344, 0.0018, 0.41], ["O", 0.5857, 0.3487, 0.2474], ["O", 0.5957, 0.4376, 0.4915], ["O", 0.5313, 0.3592, 0.7382], ["O", 0.2718, 0.2154, 0.8237], ["O", 0.6528, 0.7437, 0.0216], ["O", 0.3859, 0.9452, 0.4219], ["Ti", 0.9463, 0.458, 0.7017], ["O", 0.7293, 0.152, 0.2031], ["O", 0.5574, 0.9848, 0.2363], ["O", 0.5839, 0.9621, 0.5707], ["O", 0.7417, 0.9558, 0.3876], ["Sc", 0.6497, 0.0701, 0.7258], ["O", 0.7476, 0.7621, 0.559], ["O", 0.993, 0.1155, 0.8697], ["O", 0.7052, 0.2016, 0.8479], ["Ti", 0.5686, 0.1881, 0.2289], ["Sc", 0.3246, 0.0144, 0.0525], ["O", 0.83, 0.5974, 0.1503], ["O", 0.5714, 0.788, 0.3852], ["Ti", 0.3301, 0.0832, 0.7587], ["O", 0.7322, 0.5914, 0.3685], ["Sc", 0.1703, 0.8617, 0.7235], ["O", 0.0047, 0.7643, 0.0428], ["O", 0.9929, 0.3717, 0.0999], ["Sc", 0.8646, 0.4836, 0.9917], ["O", 0.8364, 0.6678, 0.9212], ["O", 0.4345, 0.4333, 0.0095], ["Ti", 0.6972, 0.4784, 0.2099], ["O", 0.6568, 0.215, 0.6236], ["O", 0.2652, 0.4265, 0.1956], ["O", 0.2396, 0.6094, 0.0514], ["O", 0.7985, 0.9824, 0.7615], ["O", 0.4763, 0.6357, 0.8453], ["O", 0.8225, 0.3647, 0.6337], ["Sc", 0.5564, 0.5904, 0.4073], ["O", 0.9604, 0.1262, 0.1166], ["O", 0.833, 0.9244, 0.0214], ["O", 0.4861, 0.0318, 0.7971], ["O", 0.1724, 0.7697, 0.3342], ["O", 0.3783, 0.7493, 0.2031], ["Sc", 0.5132, 0.2894, 0.5568], ["Sc", 0.3456, 0.7711, 0.3785], ["Sc", 0.8264, 0.9963, 0.1926], ["Ti", 0.1114, 0.2788, 0.4036], ["O", 0.9874, 0.2099, 0.3302], ["O", 0.1633, 0.6877, 0.8118], ["Sc", 0.2716, 0.0872, 0.4879], ["Ti", 0.0568, 0.864, 0.4006], ["O", 0.3479, 0.8097, 0.7074], ["Sc", 0.9329, 0.5695, 0.3268], ["O", 0.2792, 0.9632, 0.877], ["Sc", 0.7712, 0.4331, 0.4794], ["O", 0.0683, 0.5988, 0.212], ["O", 0.5287, 0.1559, 0.395], ["O", 0.8333, 0.4058, 0.3125], ["Sc", 0.0644, 0.2227, 0.9879], ["Ti", 0.7484, 0.8001, 0.3777], ["O", 0.9769, 0.9338, 0.2669], ["Sc", 0.4446, 0.8624, 0.8524], ["O", 0.6083, 0.811, 0.7631], ["O", 0.9402, 0.6203, 0.7369], ["O", 0.5026, 0.668, 0.5697], ["O", 0.7535, 0.3839, 0.0911], ["O", 0.1096, 0.4474, 0.3963], ["O", 0.2025, 0.1578, 0.0803], ["O", 0.2294, 0.1945, 0.3322], ["Ti", 0.8208, 0.7526, 0.0691], ["O", 0.2247, 0.0133, 0.6492], ["O", 0.3366, 0.4009, 0.5255], ["O", 0.4562, 0.8929, 0.0259], ["Sc", 0.1644, 0.7574, 0.1464], ["Ti", 0.0104, 0.7038, 0.8867], ["Sc", 0.3234, 0.2985, 0.0797], ["O", 0.2515, 0.6389, 0.5324], ["O", 0.2036, 0.9328, 0.1473], ["O", 0.6603, 0.4863, 0.8666], ["Ti", 0.9055, 0.9838, 0.8748], ["O", 0.0585, 0.824, 0.5682], ["O", 0.7477, 0.8182, 0.2094], ["Ti", 0.4876, 0.4676, 0.8588]]}, "structure_after_r2scan": {"lattice_angstrom": [[11.066, -0.022, -0.322], [-0.022, 11.219, -0.188], [-0.322, -0.188, 11.213]], "sites_fractional": [["Ti", 0.1264, 0.4764, 0.1078], ["O", 0.1058, 0.425, 0.7217], ["O", 0.3837, 0.1818, 0.6219], ["Ti", 0.261, 0.4997, 0.4328], ["Sc", 0.1945, 0.5209, 0.8736], ["Ti", 0.7114, 0.3299, 0.7594], ["O", 0.1468, 0.2306, 0.5581], ["Sc", 0.3608, 0.6389, 0.674], ["Sc", 0.389, 0.5505, 0.1545], ["O", 0.8791, 0.3913, 0.8347], ["Sc", 0.5447, 0.7995, 0.159], ["O", 0.332, 0.4811, 0.7654], ["O", 0.381, 0.5641, 0.3446], ["Sc", 0.0991, 0.0675, 0.228], ["Sc", 0.9266, 0.7083, 0.5831], ["Sc", 0.6651, 0.6732, 0.8585], ["Ti", 0.6002, 0.8099, 0.5968], ["O", 0.1703, 0.3685, 0.9655], ["Sc", 0.8667, 0.2693, 0.1888], ["O", 0.5679, 0.5964, 0.1915], ["O", 0.9166, 0.7428, 0.3948], ["O", 0.9287, 0.5369, 0.5193], ["O", 0.4442, 0.1701, 0.1141], ["Ti", 0.5463, 0.9927, 0.3928], ["O", 0.0323, 0.5474, 0.9588], ["O", 0.0043, 0.8628, 0.8301], ["Sc", 0.2589, 0.3231, 0.6784], ["O", 0.1247, 0.008, 0.4191], ["O", 0.5864, 0.363, 0.2544], ["O", 0.5998, 0.4458, 0.5013], ["O", 0.5336, 0.3653, 0.7324], ["O", 0.3062, 0.2296, 0.8394], ["O", 0.6518, 0.747, 0.0154], ["O", 0.3871, 0.9462, 0.4236], ["Ti", 0.9472, 0.4596, 0.7025], ["O", 0.72, 0.1561, 0.2061], ["O", 0.5459, 0.9761, 0.2342], ["O", 0.5896, 0.9658, 0.5687], ["O", 0.7422, 0.9584, 0.3888], ["Sc", 0.6506, 0.0741, 0.7257], ["O", 0.7499, 0.7603, 0.5564], ["O", 0.9928, 0.1117, 0.8633], ["O", 0.7092, 0.2084, 0.8481], ["Ti", 0.5641, 0.203, 0.2322], ["Sc", 0.3265, 0.0115, 0.0638], ["O", 0.8326, 0.5979, 0.152], ["O", 0.5734, 0.7867, 0.3785], ["Ti", 0.3425, 0.0885, 0.7679], ["O", 0.7311, 0.5882, 0.3663], ["Sc", 0.1667, 0.8719, 0.7372], ["O", 0.0083, 0.7639, 0.0518], ["O", 0.987, 0.371, 0.098], ["Sc", 0.8563, 0.4845, 0.9874], ["O", 0.8374, 0.6689, 0.9258], ["O", 0.4348, 0.4358, 0.9997], ["Ti", 0.7006, 0.4897, 0.2045], ["O", 0.6584, 0.2168, 0.6241], ["O", 0.2691, 0.4103, 0.1757], ["O", 0.2409, 0.6017, 0.0507], ["O", 0.7911, 0.9765, 0.7713], ["O", 0.4832, 0.6354, 0.8351], ["O", 0.8232, 0.3677, 0.6267], ["Sc", 0.5571, 0.5872, 0.4067], ["O", 0.9512, 0.1243, 0.1107], ["O", 0.8301, 0.9219, 0.0286], ["O", 0.4954, 0.0275, 0.8021], ["O", 0.1758, 0.7795, 0.3433], ["O", 0.3694, 0.7405, 0.2116], ["Sc", 0.5131, 0.2941, 0.5535], ["Sc", 0.3535, 0.7662, 0.3894], ["Sc", 0.8163, 0.9973, 0.2001], ["Ti", 0.1065, 0.2699, 0.4069], ["O", 0.9778, 0.2022, 0.3279], ["O", 0.1569, 0.6903, 0.8205], ["Sc", 0.2729, 0.0841, 0.4955], ["Ti", 0.0552, 0.8663, 0.4064], ["O", 0.3354, 0.8029, 0.7186], ["Sc", 0.9471, 0.5659, 0.3266], ["O", 0.285, 0.9746, 0.8798], ["Sc", 0.7758, 0.4349, 0.4708], ["O", 0.0827, 0.5936, 0.2164], ["O", 0.5289, 0.1615, 0.3922], ["O", 0.8409, 0.4102, 0.3063], ["Sc", 0.0519, 0.2222, 0.99], ["Ti", 0.7486, 0.8014, 0.3778], ["O", 0.9718, 0.9321, 0.2661], ["Sc", 0.4486, 0.8609, 0.8556], ["O", 0.6047, 0.8096, 0.7561], ["O", 0.9297, 0.6217, 0.7378], ["O", 0.4841, 0.6876, 0.5506], ["O", 0.746, 0.3869, 0.0869], ["O", 0.1086, 0.436, 0.3858], ["O", 0.1986, 0.155, 0.074], ["O", 0.2244, 0.1876, 0.3374], ["Ti", 0.8249, 0.7575, 0.0728], ["O", 0.2323, 0.0154, 0.6563], ["O", 0.3392, 0.3978, 0.5291], ["O", 0.4416, 0.8738, 0.0296], ["Sc", 0.1751, 0.7542, 0.1571], ["Ti", 0.0088, 0.7045, 0.8935], ["Sc", 0.3219, 0.2898, 0.0367], ["O", 0.2454, 0.6292, 0.525], ["O", 0.2037, 0.9334, 0.1533], ["O", 0.6695, 0.49, 0.8706], ["Ti", 0.9039, 0.9837, 0.886], ["O", 0.0601, 0.8286, 0.5752], ["O", 0.7451, 0.8171, 0.2106], ["Ti", 0.4939, 0.4703, 0.8557]]}, "run_times": ["r²SCAN and HSE06 on the channel's crystal in our DFT code (4 atoms): 11 s on 16 vCPUs (Intel Xeon).", "melt, quench and vibrations of the glass with PET-MAD, 6 runs (108 atoms): 1,281 to 2,616 s each on 4 vCPUs (AMD EPYC, Intel Xeon).", "r²SCAN relaxation of the glass in our DFT code, 6 runs (108 atoms): 129 to 663 s each on 16 vCPUs (AMD EPYC, Intel Xeon).", "levels of the glass in our DFT code, once with HSE06 and twice with dielectric-dependent PBE0, 6 runs (108 atoms): 391 to 522 s each on 16 vCPUs (AMD EPYC, Intel Xeon).", "melt and quench of the insulator on the channel with PET-MAD, 10 runs (285 atoms): 726 to 2,627 s each on 16 vCPUs (AMD EPYC, Intel Xeon).", "r²SCAN relaxation of the stack in our DFT code, 10 runs (375 atoms): 384 to 716 s each on 16 vCPUs (AMD EPYC, Intel Xeon)."]}